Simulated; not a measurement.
{"molecule": "CuH(dmap)", "what": "How (1-dimethylamino-2-propoxo)hydridocopper ionises, takes up an electron and breaks into ions, in the gas", "formula": "C5H13CuNO", "ligands": {"dmap": "1-dimethylamino-2-propoxo"}, "about": "Each species is calculated as one molecule in vacuum, in its lowest form found. Molecules are chosen to fill series, and some have never been made.", "series": ["The ions of Cu(dmap)X, in the gas", "The ions of CuHX, in the gas", "The ions of CuH₂₋ₙ(dmap)ₙ, in the gas", "Ions by the loss of X from Cu(dmap)X, in the gas", "Ions by the loss of H from CuHX, in the gas", "Ions by the loss of dmap from Cu(dmap)X, in the gas", "Ions by the loss of X from CuHX, in the gas"], "method": {"program": "PySCF 2.15.1, with density fitting. Our own code converges most of its orbitals, by direct minimisation, moves the atoms, and does some of its sums in a faster order.", "structures": "Relaxed in ωB97X-D3(BJ) and def2-TZVP (def2-SVP on C and H past 12 atoms), with core potentials beyond Kr, and with diffuse s and p functions for an anion. Differences of its forces gave the harmonic vibrations. Hirshfeld's charges and spins rest on spherical, spin-restricted Hartree–Fock atoms in their ground configurations, with fractional fillings.", "search": "A neutral's shapes, conformers and spins were searched with the learned potential OrbMol-v2, and then with DFT. Each ion was relaxed in its likely spins, first in def2-SVP, from the neutral's structure, from forms that the potential proposed and, with up to 8 atoms, from stretched and bent ones. dmap⁺ also started with a hydrogen moved on to the radical's N, O or S. An ion is given in the lowest form that any start reached, even if its bonds changed. Other isomers weren't searched for, and may lie lower.", "energies": "Differences of single points on those structures, with all electrons and scalar relativity (X2C), in x2c-TZVPPall with diffuse s, p and d functions (on H, x2c-TZVPall with a diffuse s). Each electronic state is the lowest found in ωB97X-D3(BJ), and the other methods start from it. Open shells are unrestricted, and so is a singlet where that was found to lower it. The main method is ωB97M-V, whose VV10 term is added after convergence, and B2GP-PLYP is a double hybrid. Each species has the spin that is lowest in ωB97M-V, unless all three other functionals put another lower. PBE0, and r²SCAN more so, tend to spread a hole or an extra electron too widely, which makes such ions too stable. An anion counts only if it holds its electron, in ωB97M-V and at its own structure, since the energy of one that doesn't depends on the basis.", "shared_terms": "Every method's value includes the same spin–orbit shift, from two-component X2C with Boettger's screening, in a split-valence basis, with 30% exact and 70% non-collinear Slater exchange, whose spin part is scaled where a transition metal's spin would otherwise change. In tests that scaling itself lowered a state by up to 0.14 eV (2% of an ionisation energy), and which states had it isn't recorded. The shift can also miss much of a degenerate level's lowering, which matters most in small radicals of heavy metals. Adiabatic values and thresholds are for 0 K, with the same unscaled zero-point energies. Vertical ones have none. An affinity is positive where the anion lies below the neutral.", "neutrals_whose_search_was_refined_in_PBE0-D3(BJ)_in_dft": ["CuH(dmap)", "Cu(dmap)", "CuH", "dmap"]}, "checks_against_measurements": ["On 24 measured vertical ionisation energies of transition metals' compounds (d⁰ and d¹⁰ halides and oxides, metallocenes and two carbonyls), ωB97M-V is off by a mean of 0.22 eV (2.3%), which passes the limit of 5% that was set beforehand, as do its trends. It had no case like this one, so this counts as unchecked.", "On 23 measured adiabatic ionisation energies of transition metals' compounds (small oxides, carbonyls, Cp compounds and three monofluorides), ωB97M-V is off by a mean of 0.22 eV (2.9%), which passes the limit of 5% that was set beforehand, as do its trends. It had no case like this one, so this counts as unchecked.", "On 36 measured adiabatic electron affinities of transition metals' compounds (mostly oxides and carbonyls, with only two halides), ωB97M-V is off by a mean of 0.20 eV (9.8%), which passes the limit of 12% that was set beforehand, as do its trends. It had no case like this one, so this counts as unchecked.", "On 14 measured vertical detachment energies (two thirds of them of metal halides' closed-shell anions), ωB97M-V is off by a mean of 0.13 eV (2.7%), but that is too few to judge. It gave no value for 1 more. Its mean signed error is -2.0%, and its largest is 0.22 eV. Its differences between related molecules are 17% off, and 5 of the 5 that are clearly not zero have the right sign. The other methods' mean errors are PBE0-D3(BJ) 11.1% on 14, r²SCAN-D4 15.0% on 14, B2GP-PLYP-D3(BJ) 5.4% on 14, CCSD(T) 1.2% on 14.", "On 16 measured thresholds of dissociative ionisation (of halomethanes, three hydrides and three carbonyls), ωB97M-V is off by a mean of 0.25 eV (2.1%), which passes the limit of 3% that was set beforehand, as do its trends. It had no case like this one, so this counts as unchecked.", "Vertical affinities and the other thresholds have no check of their own."], "check_of_the_search": "120 of these molecules, of up to 25 atoms, were drawn at random and calculated again from other starts, with twice the search. Of 63 main-group ones, 59 kept their ionisation energies and adiabatic affinity within 0.05 eV (about 0.5% of an ionisation energy), and in 1 a value changed by over 0.2 eV or only one search found the ion. Of 57 with a transition metal, 54 kept their ionisation energies and adiabatic affinity within 0.05 eV (about 0.5% of an ionisation energy), and in none a value changed by over 0.2 eV or only one search found the ion.", "check_in_a_second_code": "Psi4 1.11 repeated ωB97M-V's single points for 56 small molecules drawn at random, from its own first guess and with no search for the electronic state. Of 99 adiabatic ionisation energies and affinities, 88 agree within 0.02 eV (about 0.2% of an ionisation energy, or 1% of an affinity), and 9 differ by over 0.1 eV. In 8 of those Psi4's total energies are the higher, as they would be if it stopped in a higher state. The median difference is 0.3 meV. ", "doubts": ["Some of these results are doubtful; see the notes after them."], "ionisation": {"vertical_ionisation_energy": {"eV": {"ωB97M-V": 8.41, "PBE0-D3(BJ)": 8.21, "r²SCAN-D4": 7.99, "B2GP-PLYP-D3(BJ)": 8.59}, "agreement": "They agree on its sign, and span 0.60 eV (7% of ωB97M-V's).", "of_which_eV": {"spin–orbit": 0.0}}, "adiabatic_ionisation_energy": {"the_ion_is": "rearranged", "eV": {"ωB97M-V": 5.18, "PBE0-D3(BJ)": 5.31, "r²SCAN-D4": 5.8, "B2GP-PLYP-D3(BJ)": 4.61}, "agreement": "They agree on its sign, and span 1.19 eV (23% of ωB97M-V's).", "of_which_eV": {"zero-point": 0.14, "spin–orbit": 0.01}}, "the_ion's_relaxation_from_the_neutral's_structure_in_ωB97M-V_eV": -3.38, "the_orbital_that_is_emptied_in_ωB97M-V": {"percent_on": {"O 2p": 73, "H 1s": 10, "Cu 3d": 9, "C 2p": 5}, "rms_radius_Å": 1.4, "without_that_electron_it_is_a": "triplet"}, "notes": ["CuH(dmap)⁺ has 1 stretched or broken Cu–H bond (2.82 Å) and 1 new O–H contact at a bonding distance (0.97 Å).", "A spectrum is unlikely to show the adiabatic value, since that form is so unlike the neutral, and a barrier may lie between them.", "In the search's def2-SVP, the lowest form with the neutral's bonds is a triplet 3.6 eV higher, which may not be a minimum."]}, "attachment": {"vertical_electron_affinity": {"eV": {"ωB97M-V": 1.15, "PBE0-D3(BJ)": 1.02, "r²SCAN-D4": 1.12, "B2GP-PLYP-D3(BJ)": 1.84}, "agreement": "They agree on its sign, and span 0.82 eV (71% of ωB97M-V's).", "of_which_eV": {"spin–orbit": 0.0}}, "adiabatic_electron_affinity": {"eV": {"ωB97M-V": 1.74, "PBE0-D3(BJ)": 1.6, "r²SCAN-D4": 1.56, "B2GP-PLYP-D3(BJ)": 2.32}, "agreement": "They agree on its sign, and span 0.76 eV (44% of ωB97M-V's).", "of_which_eV": {"zero-point": 0.13, "spin–orbit": -0.01}}, "anion's_vertical_detachment_energy": {"eV": {"ωB97M-V": 2.3, "PBE0-D3(BJ)": 2.13, "r²SCAN-D4": 2.11, "B2GP-PLYP-D3(BJ)": 2.96}, "agreement": "They agree on its sign, and span 0.85 eV (37% of ωB97M-V's).", "of_which_eV": {"spin–orbit": -0.01}}, "the_ion's_relaxation_from_the_neutral's_structure_in_ωB97M-V_eV": -0.45, "the_extra_electron's_orbital_in_the_relaxed_anion_in_ωB97M-V": {"percent_on": {"Cu 3d": 57, "Cu 4s": 22, "H 1s": 6, "O 2p": 6, "N 2p": 5}, "rms_radius_Å": 1.5, "without_that_electron_it_is_a": "doublet"}}, "breaking": {"a_threshold_is": "The least energy that an electron has to bring, for two parts at rest in their lowest forms. An ion can appear later than that, since no barrier or rate of breaking is calculated, and attachment happens only at the molecule's resonances, which aren't calculated either. A negative threshold means that the step gives out energy. To break a bond into neutrals or an ion pair, an electron usually has to excite the molecule first, which can take several eV more than the energy given. Only the breaks that are listed were calculated, and another, such as one within a ligand or the loss of H2 or HX, may need less.", "breaks": [{"parts": [{"species": "Cu(dmap)", "name": "(1-dimethylamino-2-propoxo)copper", "spins": {"Cu(dmap)": "singlet", "Cu(dmap)⁺": "doublet", "Cu(dmap)⁻": "doublet"}, "in_ωB97M-V_eV": {"adiabatic ionisation energy": 7.05, "adiabatic electron affinity": 0.37}}, {"species": "H", "name": "hydrogen atom", "spins": {"H": "doublet", "H⁺": "singlet", "H⁻": "singlet"}, "in_ωB97M-V_eV": {"adiabatic ionisation energy": 13.45, "adiabatic electron affinity": 0.76}}], "thresholds": [{"bond dissociation energy at 0 K": "CuH(dmap) → Cu(dmap) + H", "eV": {"ωB97M-V": 2.31, "PBE0-D3(BJ)": 2.38, "r²SCAN-D4": 2.68, "B2GP-PLYP-D3(BJ)": 1.65}, "agreement": "They agree on its sign, and span 1.03 eV (45% of ωB97M-V's).", "of_which_eV": {"zero-point": -0.22, "spin–orbit": 0.01}}, {"dissociative ionisation": "e⁻ + CuH(dmap) → Cu(dmap)⁺ + H + 2 e⁻", "eV": {"ωB97M-V": 9.35, "PBE0-D3(BJ)": 9.2, "r²SCAN-D4": 9.33, "B2GP-PLYP-D3(BJ)": 9.27}, "agreement": "They agree on its sign, and span 0.15 eV (2% of ωB97M-V's).", "of_which_eV": {"zero-point": -0.17, "spin–orbit": 0.0}, "dissociation_energy_of_CuH(dmap)⁺_into_these_in_ωB97M-V_eV": 4.18}, {"dissociative ionisation": "e⁻ + CuH(dmap) → Cu(dmap) + H⁺ + 2 e⁻", "eV": {"ωB97M-V": 15.76, "PBE0-D3(BJ)": 16.01, "r²SCAN-D4": 16.29, "B2GP-PLYP-D3(BJ)": 15.23}, "agreement": "They agree on its sign, and span 1.06 eV (7% of ωB97M-V's).", "of_which_eV": {"zero-point": -0.22, "spin–orbit": 0.01}, "dissociation_energy_of_CuH(dmap)⁺_into_these_in_ωB97M-V_eV": 10.58}, {"dissociative attachment": "e⁻ + CuH(dmap) → Cu(dmap)⁻ + H", "eV": {"ωB97M-V": 1.93, "PBE0-D3(BJ)": 1.86, "r²SCAN-D4": 2.03, "B2GP-PLYP-D3(BJ)": 1.3}, "agreement": "They agree on its sign, and span 0.73 eV (38% of ωB97M-V's).", "of_which_eV": {"zero-point": -0.28, "spin–orbit": 0.01}, "dissociation_energy_of_CuH(dmap)⁻_into_these_in_ωB97M-V_eV": 3.67}, {"dissociative attachment": "e⁻ + CuH(dmap) → Cu(dmap) + H⁻", "eV": {"ωB97M-V": 1.54, "PBE0-D3(BJ)": 1.79, "r²SCAN-D4": 2.0, "B2GP-PLYP-D3(BJ)": 1.14}, "agreement": "They agree on its sign, and span 0.86 eV (56% of ωB97M-V's).", "of_which_eV": {"zero-point": -0.22, "spin–orbit": 0.01}, "dissociation_energy_of_CuH(dmap)⁻_into_these_in_ωB97M-V_eV": 3.28}, {"ion pair": "e⁻ + CuH(dmap) → Cu(dmap)⁺ + H⁻ + e⁻", "eV": {"ωB97M-V": 8.59, "PBE0-D3(BJ)": 8.61, "r²SCAN-D4": 8.65, "B2GP-PLYP-D3(BJ)": 8.76}, "agreement": "They agree on its sign, and span 0.17 eV (2% of ωB97M-V's).", "of_which_eV": {"zero-point": -0.17, "spin–orbit": 0.0}}]}, {"parts": [{"species": "CuH", "name": "copper monohydride", "spins": {"CuH": "singlet", "CuH⁺": "doublet", "CuH⁻": "doublet"}, "in_ωB97M-V_eV": {"adiabatic ionisation energy": 9.38, "adiabatic electron affinity": 0.32}}, {"species": "dmap", "name": "1-dimethylamino-2-propoxyl radical", "spins": {"dmap": "doublet", "dmap⁺": "singlet", "dmap⁻": "singlet"}, "in_ωB97M-V_eV": {"adiabatic ionisation energy, to dmap⁺ (rearranged)": 4.3, "adiabatic electron affinity": 1.8}, "notes": ["dmap⁺ has 1 stretched or broken C–H bond (2.26 Å) and 1 new N–H contact at a bonding distance (1.04 Å).", "In the search's def2-SVP, the lowest form with the neutral's bonds is a triplet 3.4 eV higher, which may not be a minimum."]}], "thresholds": [{"bond dissociation energy at 0 K": "CuH(dmap) → CuH + dmap", "eV": {"ωB97M-V": 2.66, "PBE0-D3(BJ)": 2.6, "r²SCAN-D4": 2.78, "B2GP-PLYP-D3(BJ)": 2.33}, "agreement": "They agree on its sign, and span 0.45 eV (17% of ωB97M-V's).", "of_which_eV": {"zero-point": -0.19, "spin–orbit": 0.01}}, {"dissociative ionisation": "e⁻ + CuH(dmap) → CuH⁺ + dmap + 2 e⁻", "eV": {"ωB97M-V": 12.04, "PBE0-D3(BJ)": 11.97, "r²SCAN-D4": 12.23, "B2GP-PLYP-D3(BJ)": 12.32}, "agreement": "They agree on its sign, and span 0.35 eV (3% of ωB97M-V's).", "of_which_eV": {"zero-point": -0.21, "spin–orbit": 0.0}, "dissociation_energy_of_CuH(dmap)⁺_into_these_in_ωB97M-V_eV": 6.86}, {"dissociative ionisation": "e⁻ + CuH(dmap) → CuH + dmap⁺ (rearranged) + 2 e⁻", "eV": {"ωB97M-V": 6.96, "PBE0-D3(BJ)": 7.06, "r²SCAN-D4": 7.41, "B2GP-PLYP-D3(BJ)": 6.49}, "agreement": "They agree on its sign, and span 0.92 eV (13% of ωB97M-V's).", "of_which_eV": {"zero-point": -0.07, "spin–orbit": 0.01}, "dissociation_energy_of_CuH(dmap)⁺_into_these_in_ωB97M-V_eV": 1.79}, {"dissociative attachment": "e⁻ + CuH(dmap) → CuH⁻ + dmap", "eV": {"ωB97M-V": 2.34, "PBE0-D3(BJ)": 2.14, "r²SCAN-D4": 2.2, "B2GP-PLYP-D3(BJ)": 1.96}, "agreement": "They agree on its sign, and span 0.38 eV (16% of ωB97M-V's).", "of_which_eV": {"zero-point": -0.22, "spin–orbit": 0.01}, "dissociation_energy_of_CuH(dmap)⁻_into_these_in_ωB97M-V_eV": 4.07}, {"dissociative attachment": "e⁻ + CuH(dmap) → CuH + dmap⁻", "eV": {"ωB97M-V": 0.86, "PBE0-D3(BJ)": 0.98, "r²SCAN-D4": 1.21, "B2GP-PLYP-D3(BJ)": 0.43}, "agreement": "They agree on its sign, and span 0.78 eV (91% of ωB97M-V's).", "of_which_eV": {"zero-point": -0.24, "spin–orbit": 0.01}, "dissociation_energy_of_CuH(dmap)⁻_into_these_in_ωB97M-V_eV": 2.6}, {"ion pair": "e⁻ + CuH(dmap) → CuH⁻ + dmap⁺ (rearranged) + e⁻", "eV": {"ωB97M-V": 6.64, "PBE0-D3(BJ)": 6.6, "r²SCAN-D4": 6.83, "B2GP-PLYP-D3(BJ)": 6.13}, "agreement": "They agree on its sign, and span 0.70 eV (11% of ωB97M-V's).", "of_which_eV": {"zero-point": -0.09, "spin–orbit": 0.01}}]}], "notes": ["In ωB97M-V the lowest dissociative ionisation here is e⁻ + CuH(dmap) → CuH + dmap⁺ (rearranged) + 2 e⁻, at 6.96 eV. It's the lowest in the other methods too.", "Of the thresholds given, the lowest whose ion keeps its own bonds is e⁻ + CuH(dmap) → Cu(dmap)⁺ + H + 2 e⁻, at 9.35 eV.", "In ωB97M-V the lowest dissociative attachment here is e⁻ + CuH(dmap) → CuH + dmap⁻, at 0.86 eV. It's the lowest in the other methods too."]}, "structures": [{"species": "CuH(dmap)", "spin": "doublet", "⟨S²⟩_in_ωB97M-V": 0.75, "in_ωB97X-D3(BJ)": {"parts": [{"part": "Cu", "count": 1, "Hirshfeld_charge_e": 0.47, "Hirshfeld_spin": 0.72}, {"part": "H", "count": 1, "distances_Å": {"Cu–H": 1.518}, "Hirshfeld_charge_e": -0.25, "Hirshfeld_spin": 0.07}, {"part": "dmap", "count": 1, "distances_Å": {"Cu–O": 1.83, "Cu–N": 2.047}, "Hirshfeld_charge_e": -0.22, "Hirshfeld_spin": 0.21}], "angles_degrees": {"H–Cu–N": [104], "H–Cu–O": [168], "N–Cu–O": [88]}, "zero_point_energy_eV": 4.92, "atoms_Å": "Cu 0.000 0.000 0.000; H -0.682 0.840 1.065; O 0.471 -1.151 -1.343; C 1.828 -1.159 -1.665; C 2.040 -1.446 -3.150; C 2.434 0.198 -1.283; N 1.958 0.596 0.064; C 2.132 2.033 0.304; C 2.601 -0.186 1.130; H 2.362 -1.951 -1.094; H 1.536 -0.678 -3.758; H 1.600 -2.422 -3.402; H 3.111 -1.466 -3.414; H 3.541 0.206 -1.317; H 2.060 0.955 -1.991; H 3.202 2.309 0.273; H 1.592 2.603 -0.464; H 1.716 2.291 1.286; H 3.690 0.004 1.152; H 2.164 0.096 2.098; H 2.428 -1.257 0.964"}}, {"species": "CuH(dmap)⁺", "spin": "singlet", "spins_relaxed": ["singlet", "triplet"], "starts_relaxed": {"by the learned potential": 52, "by DFT": 4}, "in_ωB97X-D3(BJ)": {"parts": [{"part": "Cu", "count": 1, "Hirshfeld_charge_e": 0.51}, {"part": "H", "count": 1, "distances_Å": {"Cu–H": 2.82}, "Hirshfeld_charge_e": 0.21}, {"part": "dmap", "count": 1, "distances_Å": {"Cu–O": 2.062, "Cu–N": 2.019}, "Hirshfeld_charge_e": 0.28}], "angles_degrees": {"H–Cu–N": [101], "H–Cu–O": [14], "N–Cu–O": [89]}, "zero_point_energy_eV": 5.064, "atoms_Å": "Cu 0.000 0.000 0.000; H 2.085 1.328 1.356; O 1.819 0.704 0.669; C 2.676 0.834 -0.500; C 4.139 0.762 -0.101; C 2.292 -0.305 -1.441; N 0.849 -0.334 -1.801; C 0.519 -1.640 -2.414; C 0.517 0.751 -2.751; H 2.462 1.809 -0.970; H 4.367 -0.199 0.384; H 4.396 1.578 0.593; H 4.782 0.872 -0.987; H 2.908 -0.239 -2.356; H 2.530 -1.257 -0.944; H 1.113 -1.802 -3.330; H 0.733 -2.451 -1.704; H -0.547 -1.664 -2.674; H 1.104 0.648 -3.680; H -0.552 0.704 -3.001; H 0.726 1.733 -2.305"}}, {"species": "CuH(dmap)⁻", "spin": "singlet", "spins_relaxed": ["singlet", "triplet"], "starts_relaxed": {"by the learned potential": 24, "by DFT": 4}, "in_ωB97X-D3(BJ)": {"parts": [{"part": "Cu", "count": 1, "Hirshfeld_charge_e": 0.0}, {"part": "H", "count": 1, "distances_Å": {"Cu–H": 1.535}, "Hirshfeld_charge_e": -0.34}, {"part": "dmap", "count": 1, "distances_Å": {"Cu–O": 1.911, "Cu–N": 2.654}, "Hirshfeld_charge_e": -0.66}], "angles_degrees": {"H–Cu–N": [111], "H–Cu–O": [172], "N–Cu–O": [77]}, "zero_point_energy_eV": 4.793, "atoms_Å": "Cu 0.000 0.000 0.000; H -0.818 0.643 1.129; O 0.808 -0.923 -1.466; C 2.162 -0.946 -1.659; C 2.505 -1.280 -3.122; C 2.840 0.393 -1.290; N 2.518 0.836 0.054; C 2.776 2.237 0.278; C 3.067 0.002 1.097; H 2.663 -1.740 -1.042; H 2.074 -0.513 -3.790; H 2.051 -2.248 -3.389; H 3.596 -1.339 -3.300; H 3.947 0.324 -1.437; H 2.455 1.155 -1.989; H 3.863 2.495 0.237; H 2.252 2.837 -0.482; H 2.387 2.533 1.265; H 4.184 0.009 1.109; H 2.703 0.352 2.076; H 2.725 -1.034 0.970"}}], "notes_on_the_results": {"doubts": ["The double hybrid lies 0.69 eV outside the other functionals' range for the vertical electron affinity (and over 0.6 eV for the anion's vertical detachment energy and 1 threshold). Either side may be wrong, as where one determinant describes a species badly."]}, "run_times": ["ωB97X-D3(BJ) relaxations of a neutral species, with its vibrations, and its single points in four functionals and with spin–orbit coupling, and its ions at that structure, its Hartree–Fock orbitals and its dipole in small fields, in PySCF, 3 runs (19 to 21 atoms): 1,420 to 1,614 s each on 8 vCPUs (AMD EPYC).", "search over the ions' shapes, conformers and spins, with the learned potential OrbMol-v2, 3 runs (19 to 21 atoms): 42 to 360 s each on 4 vCPUs (AMD EPYC).", "ωB97X-D3(BJ) relaxations of a cation, with its vibrations, and its single points in four functionals and with spin–orbit coupling, in PySCF, 3 runs (19 to 21 atoms): 939 to 1,591 s each on 8 vCPUs (AMD EPYC).", "ωB97X-D3(BJ) relaxations of an anion, with its vibrations, and its single points in four functionals and with spin–orbit coupling, in PySCF, 3 runs (19 to 21 atoms): 737 to 2,043 s each on 8 vCPUs (AMD EPYC, Intel Xeon).", "ωB97X-D3(BJ) relaxations of a neutral species, with its vibrations, and its single points in four functionals and with spin–orbit coupling, and its ions at that structure, its Hartree–Fock orbitals and its dipole in small fields, in PySCF, 2 runs (1 to 2 atoms): 6 to 59 s each on 4 vCPUs (AMD EPYC).", "ωB97X-D3(BJ) relaxations of a cation, with its vibrations, and its single points in four functionals and with spin–orbit coupling, in PySCF, 2 runs (1 to 2 atoms): 4 to 36 s each on 4 vCPUs (AMD EPYC, Intel Xeon).", "ωB97X-D3(BJ) relaxations of an anion, with its vibrations, and its single points in four functionals and with spin–orbit coupling, in PySCF, 2 runs (1 to 2 atoms): 4 to 64 s each on 4 vCPUs (AMD EPYC)."]}